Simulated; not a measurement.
{"formula": "Ca2ZnWO6", "space_group": "C2/m", "property": "band gap under pressure", "method": {"name": "r²SCAN, from cells of slightly less and more volume with the shape and atoms relaxed, at 0 K", "program": "dft", "known_error": "In our tests of r²SCAN on nine mostly stiff crystals without moments, the gap's dE/d ln V was on average 1.0 eV from the measured one and its dE/dP 7 meV per GPa, though a soft crystal's error per GPa can be many times that."}, "notes": ["The slopes leave out spin–orbit coupling, which can change them.", "The remaining notes are on the crystal's structure and ground state.", "In a wide-gap oxide of Ti, V, Nb, Ta, Mo or W, the gap in r²SCAN is typically 0 to 15% below the measured edge of absorption, by our tests.", "With spin–orbit coupling a gap in r²SCAN is usually too narrow, so it needn't be nearer the real one than the gap without."], "structure": {"cell": {"a": 9.498, "b": 5.493, "c": 5.497, "beta": 125.02}, "sites": [["Ca", "4i", 0.2499, 0, 0.7313], ["Zn", "2a", 0, 0, 0], ["W", "2d", 0, 0.5, 0.5], ["O", "4i", 0.2648, 0, 0.1642], ["O", "8j", 0.0551, 0.2567, 0.3168]], "relaxed_in": "r²SCAN", "starting_structure": "a calculated one from the Alexandria database"}, "values": {"gap_slope_with_pressure_meV_per_GPa": -10.0, "gap_slope_with_log_volume_eV": 1.53, "least_direct_gap_slope_with_log_volume_eV": 1.45, "hydrostatic_bulk_modulus_GPa": 153}, "ground_state": {"method": "r²SCAN", "program": "dft", "energy_above_hull_meV_per_atom": 40, "band_gap_eV": 3.34, "band_gap_with_spin_orbit_eV": 3.23, "magnetic_order": "none"}, "notes_on_the_results": {"notes": ["With 2% less and more volume (steps of 0.02 in ln V), and the shape and atoms relaxed, the pressure changes by +3.21 and −2.90 GPa, which is a bulk modulus of 153 GPa. Each 1% of volume changes a by 0.37%, b by 0.34% and c by 0.20%, and the angles too.", "The r²SCAN gap changes by −32 meV when squeezed and by +30 meV when stretched, so dE/d ln V is 1.53 eV and dE/dP is −10.0 meV per GPa.", "The least direct gap changes by −30 meV when squeezed and by +28 meV when stretched, so its dE/d ln V is 1.45 eV and its dE/dP is −9.5 meV per GPa."]}, "run_times": {"this_property": ["r²SCAN relaxation in a fixed cell, 7 runs (10 atoms, 7×7×7 k-mesh): from 8 s (1 step) to 13 s (4 steps) on 16 vCPUs (AMD EPYC), summing to 76 s.", "r²SCAN single point with band energies, 3 runs (10 atoms): from 11 s (72 k-points, bands at 82 k-points) to 11 s (4×4×4 k-mesh, bands at 68 k-points) on 4 vCPUs (AMD EPYC), summing to 33 s.", "Together these used 22 vCPU-minutes."]}}